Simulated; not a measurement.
{"formula": "CaFeIrP2", "space_group": "I-4m2", "property": "Mössbauer parameters", "of": {"nucleus": "193Ir"}, "method": {"name": "r²SCAN", "program": "dft", "known_error": "These runs use the DFT code's usual PAW data, as the ground state did."}, "notes": ["The hyperfine field rests on the calculated magnetic order, leaves out its orbital and dipolar parts, which can be as large, and isn't given as a value. It has hardly been tested at this nucleus, and may be several times off.", "Spin–orbit coupling is left out, which can move the gradients at and beside Ir. In our tests it moved some heavy elements' by next to nothing, and Bi's in Bi₂Se₃ by over half.", "The gradients are those of the magnetic state, whose order, uneven filling of the orbitals or slight distortion can give a site a gradient or an asymmetry that the structure's symmetry forbids.", "The remaining notes are on the crystal's structure and ground state.", "r²SCAN puts the magnetic metals Cr, Fe and Co too low in energy beside many of their compounds, so one that has been made can seem unstable, most of all where that element is among its competing phases.", "r²SCAN can give a metal moments that are too large, or that the real one lacks, and can choose the wrong order."], "values": {"sites": {"Ir": {"isomer_shift_mm_per_s": -0.17, "quadrupole_splitting_mm_per_s": 1.16, "Vzz_1e21_V_per_m2": 7.54, "asymmetry": 0.01, "Vzz_axis": "along c", "contact_hyperfine_field_T": null}}}, "structure": {"cell": {"a": 4.014, "c": 9.74}, "sites": [["Ca", "2a", 0, 0, 0], ["Fe", "2c", 0, 0.5, 0.25], ["Ir", "2d", 0, 0.5, 0.75], ["P", "4e", 0, 0, 0.3695]], "relaxed_in": "r²SCAN", "starting_structure": "a calculated one from the Alexandria database"}, "ground_state": {"method": "r²SCAN", "program": "dft", "energy_above_hull_meV_per_atom": 81, "magnetic_order": "antiferromagnetic"}, "notes_on_the_results": {"notes": ["The parameters are for atoms at rest. Velocities are for the γ ray of 73 keV. The splitting has the sign of eQVzz, for the ground level's tabulated quadrupole moment Q of +751 mb (Stone, IAEA, INDC(NDS)-0833, 2021).", "At Ir the calculation gives a contact hyperfine field of size 4.3 T.", "By Löwdin's projections in the DFT code, Ir's d orbitals hold 8.17 electrons, and dxy + dx²−y² − (dxz + dyz)/2 − dz² is −0.11, with z along the axis of Vzz. These counts move charge from anions to cations, so they compare only between sites with like neighbours, and to about 0.03 electron. A positive imbalance makes Vzz more positive, but uneven p orbitals, which aren't counted, often outweigh it.", "The isomer shift is against Ir metal, from the density at the nucleus by a straight line that is fitted to the measured shifts of 7 sites. So few sites make the known error itself unsure, and five of them are complex ions, which we calculated in salts of our own choice."]}, "run_times": {"this_property": ["r²SCAN single point with electric field gradients (10 atoms, 2,400 k-points, spin-polarised): 59 s on 16 vCPUs (Intel Xeon).", "r²SCAN single point with electric field gradients on a coarser k-mesh as a check (10 atoms, 11×11×11 k-mesh, spin-polarised): 47 s on 16 vCPUs (Intel Xeon).", "r²SCAN single point (10 atoms, 576 k-points, spin-polarised): 56 s on 16 vCPUs (AMD EPYC).", "Together these used 43 vCPU-minutes."]}}